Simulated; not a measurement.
{"property": "capture of carriers at a defect's level", "host": "Hf₀.₅Zr₀.₅O₂ in hafnia's polar orthorhombic form, with Hf and Zr in alternate (001) planes", "formula": "HfZrO4", "space_group": "Pc", "defect": "Al on a site of Hf next to La on a site of Zr", "symbol": "Al_Hf–La_Zr", "level": "(-1/-2)", "series": ["Capture at the levels of Al_Hf–La_Zr in Hf₀.₅Zr₀.₅O₂ in hafnia's polar orthorhombic form, with Hf and Zr in alternate (001) planes", "Capture at the (-1/-2) level of Al_Hf in Hf₀.₅Zr₀.₅O₂ in hafnia's polar orthorhombic form, with Hf and Zr in alternate (001) planes, alone and with a neighbouring defect", "Capture at the (-1/-2) level of La_Zr in Hf₀.₅Zr₀.₅O₂ in hafnia's polar orthorhombic form, with Hf and Zr in alternate (001) planes, alone and with a neighbouring defect"], "method": "Every value is calculated by DFT, and not measured, in our plane-wave PAW DFT code. Each is under its method's name: the screened hybrid HSE06; DD-r²SCAN, which is r²SCAN with a share of 1/ε∞ = 0.205 of unscreened exact exchange; the middle-range hybrid HISS; or plain r²SCAN, whose gap is too narrow. The cell has 144 sites, on r²SCAN's lattice, with one mean-value k-point and smooth cutoffs centred on 510 eV (HSE06 and HISS) and 540 eV (DD-r²SCAN and r²SCAN). Each charge's start came from a search of many sites, shapes and spins in r²SCAN and HSE06, on an earlier build. HSE06 relaxed those starts. To find two states that a downhill path joins, one charge's structure is then given the other charge and relaxed. Each method relaxed both states at those spins, and followed each along the line through the minima, with closed shells kept unpolarised. Lower electronic states were searched for at both minima's structures, and not at the other points. The points take a looser SCF tolerance than the default, which moved a test's energy by under 0.2 meV. Where the carrier leaves its orbital on the defect, the difference of the two curves is extended as a straight line. Levels have Kumagai and Oba's correction (Phys. Rev. B 89, 195205), and count from that method's own band edges. The ions beyond the cell are added, as a second vibration that a point charge displaces, to the relaxation energies, Huang–Rhys factors, light, barriers and cross-sections. Cross-sections follow Alkauskas, Yan and Van de Walle (Phys. Rev. B 90, 075202), on each method's anharmonic curves. All take HSE06's electron–phonon coupling with the bands within 26 meV of the edge, uncorrected for the cell's charge, and a point charge's Sommerfeld factor at HSE06's harmonic mean mass. That analysis is by our own code. There is no spin–orbit coupling, dispersion term, vibrational entropy or narrowing of the gap by vibrations.", "lab_check": {"result": "This kind missed most of the marks that were set before it was compared with measurements. Only its levels passed. The figures are HSE06's, mostly for Si, Ge and GaN, and no gate oxide or silicon nitride was checked.", "levels": "Passed in HSE06 and DD-r²SCAN, and missed in the other two. 55 of 57 were found, and missed by 0.13 eV on average (10% of the gap), and by up to 0.67. DD-r²SCAN's missed by 0.13, HISS's by 0.18 and r²SCAN's by 0.28. Differences within a host missed by 0.14 eV, which is 90% of their mean size, though those over 0.2 eV had the right sign in 93% of pairs. The only three in oxides (Ga₂O₃ and ZnO) were all about 0.4 eV too shallow (34 to 71% of their depth). HSE06's gaps of GaN and AlN are 8% too narrow, and the other hybrids' 5 to 16% too wide. Oxides' gaps may be further off.", "relaxation_energies": "Missed. 20 were too large by 0.17 eV on average (53% of the measured mean), as an offset and not a factor, and the other hybrids' were larger still. In GaN about 0.07 eV of that comes from how the measured ones are defined. Changes within a host were good to 28%, and those over 0.1 eV had the right sign in 96% of pairs. Ten phonon energies were 37% too low, largely as they leave out the ions beyond the cell.", "light": "Missed. All 16 energies were too low, by 0.45 eV on average (17%; DD-r²SCAN's missed by 12% and HISS's by 11%) and by up to 1.3 in ZnO, though changes over 0.2 eV within a host all had the right sign. Ten widths in GaN were within 11% on average, but their order was unreliable.", "cross_sections": "Missed badly. 30 of 44 got a value. The 16 that release under three times their relaxation energy were off by a median factor of 10, and by up to 10⁵. The other 14 were off by a median factor of about 6,000, and by up to 10¹⁰ or more, nearly all too low, as were all 7 at attractive centres.", "barriers": "Missed. The cross-sections' own had a value for only 11, which missed by 0.02 eV on average, or as much as their size. Of the 16 classical barriers on the curves, 8 were under 0.1 eV, and the rest were 0.12 to 2.3 eV. So a high barrier or a small cross-section here doesn't show that the real capture is slow."}, "known_error": "A random sample, of 69 levels of 25 defects, was repeated in HSE06 in a cell about twice as large, at one k-point. In gaps over 2 eV the levels moved by 0.3% of the gap on average, the relaxation energies by 1.5% of their mean and the barriers by 5% of theirs. In narrower gaps those were 1.3%, 7% and 27%, the last mostly in a few cases. Cross-sections typically moved under twofold, but at worst by over 10⁵ (in Ge). By the later, fuller set of those repeats, about one in nine distances between the minima, and one in seven Huang–Rhys factors, moved by 10% or more. Searching 26 crossings in all coordinates changed their barriers by about 20% of their mean, and lowered 5 by over 0.1 eV. In a small cell, VASP's HSE06 repeated 172 sums of the two relaxation energies to 0.3% of their mean in the wider gaps, and to 0.5% in the narrower. In one more it ended in another electronic state, and was 55% higher. A barrier that rests on an extended curve is rough. Searching 61 defects again, with three times the random moves, found a lower state at 7 of their 183 stable charges (4%).", "definitions": "Q is the mass-weighted distance along the straight line from the higher charge's minimum (x = 0) to the lower's (x = 1). A charge's relaxation energy is its energy at the other's structure above its own minimum. Its phonon energy is from the cell's curvature along Q about that minimum, and its Huang–Rhys factor counts the phonons in its relaxation. A barrier on the curves is the least classical energy at which the two states meet, with the carrier at its band's edge. Tunnelling or a crossing off the line can make a real activation energy far lower, and a repulsive centre's field adds to it. Marcus's is (released − λ)²/4λ, for the mean relaxation energy λ, where the two are within twofold. A capture is inverted if it releases more than the final charge's relaxation energy. Light's energies are vertical ones, between the level and that band's edge. They're given where they lie in the gap and both charges keep the carrier on the defect, and don't show that it glows. A width is at half height, for a Gaussian. It takes one vibration along the line for all those in the cell, and so is narrower than they would give wherever soft and stiff ones both take part. A cross-section is for direct capture by many phonons alone, into one final structure, and is the coefficient over √(3kT/m), with the density-of-states mass. It leaves out capture through excited or hydrogen-like states, other vibrations, Auger capture and light, so a real one can be far larger. The carrier is taken to be in its band, though many oxides trap holes by themselves. A host's atom between the sites, with an empty site beside it, has sometimes just swung aside by about 1 Å, with its bonds whole. A small v is a vacancy.", "notes_with_values_in_HSE06_unless_they_name_another_method": ["In this host HSE06 traps a hole with no defect, about 0.35 eV from its band's edge. So a defect binds one only by as much as its level is deeper than that.", "Some of these results are doubtful; see the notes after them."], "band_gap_eV": {"HSE06": 5.62, "DD-r²SCAN": 6.33, "HISS": 6.49, "r²SCAN": 4.47}, "level_above_valence_band_eV": {"HSE06": 1.33, "DD-r²SCAN": 1.71, "HISS": 1.78, "r²SCAN": 0.71}, "distance_between_the_minima_u½Å": {"HSE06": 2.71, "DD-r²SCAN": 2.74, "HISS": 2.79, "r²SCAN": 2.51}, "longest_move_of_an_atom_Å": {"HSE06": 0.26, "DD-r²SCAN": 0.27, "HISS": 0.27, "r²SCAN": 0.24}, "part_of_each_relaxation_energy_from_ions_beyond_the_cell_eV": 0.29, "states": [{"charge": -1, "net_spin_μB": 1, "structure_in_HSE06": "One Al lies 0.36 Å from a 7-fold site of Hf, with 5 O at 1.84 to 1.98 Å. One La lies on a 7-fold site of Zr, with 8 O at 2.32 to 2.75 Å. Those two atoms are 3.69 Å apart. Of the host's other atoms, these have drawn together: O–Zr from 3.23 to 2.60 Å.", "relaxation_is_a_rough_one_from_an_extended_curve_in": "HSE06, DD-r²SCAN, HISS and r²SCAN", "relaxation_energy_eV": {"HSE06": 1.25, "DD-r²SCAN": 1.32, "HISS": 1.5, "r²SCAN": 1.0}, "phonon_energy_meV": {"HSE06": 37, "DD-r²SCAN": 38, "HISS": 40, "r²SCAN": 32}, "Huang_Rhys_factor": {"HSE06": 29.0, "DD-r²SCAN": 31.0, "HISS": 33.0, "r²SCAN": 26.0}}, {"charge": -2, "net_spin_μB": 0, "structure_in_HSE06": "One Al lies on a 7-fold site of Hf, with 5 O at 1.82 to 2.21 Å. One La lies on a 7-fold site of Zr, with 8 O at 2.32 to 2.76 Å. Those two atoms are 3.59 Å apart. Of the host's other atoms, these have drawn together: O–Zr from 3.23 to 2.55 Å.", "relaxation_energy_eV": {"HSE06": 1.65, "DD-r²SCAN": 1.71, "HISS": 1.87, "r²SCAN": 1.32}, "phonon_energy_meV": {"HSE06": 38, "DD-r²SCAN": 38, "HISS": 40, "r²SCAN": 36}, "Huang_Rhys_factor": {"HSE06": 39.0, "DD-r²SCAN": 41.0, "HISS": 43.0, "r²SCAN": 32.0}}], "electron_capture": {"reaction": "Al_Hf–La_Zr(-1) + e⁻ → Al_Hf–La_Zr(-2)", "centre": "repulsive", "energy_released_eV": {"HSE06": 4.29, "DD-r²SCAN": 4.62, "HISS": 4.72, "r²SCAN": 3.75}, "Marcus's_barrier_eV": {"HSE06": 1.39, "DD-r²SCAN": 1.59, "HISS": 1.37, "r²SCAN": 1.45}, "emitted_light_eV": {"HSE06": 2.63, "DD-r²SCAN": 2.91, "HISS": 2.85, "r²SCAN": 2.43}, "its_width_at_0_K_eV": {"HSE06": 0.69, "DD-r²SCAN": 0.7, "HISS": 0.74, "r²SCAN": 0.63}, "direct_multiphonon_cross_section_at_300_K_cm²": {"HSE06": "under 1e-24", "DD-r²SCAN": "under 1e-24", "HISS": "under 1e-24", "r²SCAN": "under 1e-24"}, "in_HSE06": {"coupling_eV_per_u½Å": 0.0073, "coupling_taken_at": "Al_Hf–La_Zr(-1)", "Sommerfeld_factor_at_300_K": 0.015}}, "hole_capture": {"reaction": "Al_Hf–La_Zr(-2) + h⁺ → Al_Hf–La_Zr(-1)", "centre": "attractive", "energy_released_eV": {"HSE06": 1.33, "DD-r²SCAN": 1.71, "HISS": 1.78, "r²SCAN": 0.71}, "barrier_rests_on_an_extended_curve_in": "HSE06, DD-r²SCAN, HISS and r²SCAN", "barrier_on_the_curves_eV": {"HSE06": 0.0, "DD-r²SCAN": 0.03, "HISS": 0.02, "r²SCAN": 0.02}, "Marcus's_barrier_eV": {"HSE06": 0.0, "DD-r²SCAN": 0.01, "HISS": 0.0, "r²SCAN": 0.04}, "absorbed_light_that_frees_the_carrier_eV": {"HSE06": 2.98, "DD-r²SCAN": 3.42, "HISS": 3.65, "r²SCAN": 2.04}, "doubts_on_the_cross_section": "The coupling along the line is very weak, as it is where symmetry forbids it, so other vibrations, or a band just past the edge, may carry the capture. An attractive centre often captures much faster through its hydrogen-like states.", "direct_multiphonon_cross_section_at_300_K_cm²": {"HSE06": 4.3e-15, "DD-r²SCAN": 2e-15, "HISS": 3e-15, "r²SCAN": 1.7e-15}, "its_range_among_the_hybrids_in_decades": 0.3, "in_HSE06": {"coupling_eV_per_u½Å": 0.0032, "coupling_taken_at": "Al_Hf–La_Zr(-1)", "Sommerfeld_factor_at_300_K": 18.0, "coefficient_at_300_K_cm³_per_s": 3.1e-08, "cross_section_cm²": {"150 K": 9.3e-15, "450 K": 2.6e-15}, "its_activation_energy_near_300_K_eV": -0.03}}, "agreement_between_methods": {"the_level_lies": {"in the gap's lower half": "HSE06, DD-r²SCAN, HISS and r²SCAN"}, "the_lower_barrier_on_the_curves_is": {"the hole's": "HSE06, DD-r²SCAN, HISS and r²SCAN"}, "the_electron's_capture_is": {"inverted": "HSE06, DD-r²SCAN, HISS and r²SCAN"}, "the_hole's_capture_is": {"inverted": "HSE06, DD-r²SCAN and HISS", "not inverted": "r²SCAN"}, "range_of_λ_among_the_hybrids_as_percent_of_its_mean": 15}, "atoms_in_HSE06": {"orbital_that_takes_the_carrier": "By Löwdin's projections at x = 0.5 and one k-point, which can make like atoms differ, it has 39% on O12 (mostly p) and 37% on O2 (mostly p), and 8% on the half of the atoms that is furthest from the defect.", "bonds_and_near_distances_that_change_most_Å_from_-1_to_-2": ["O2–O12 2.11 → 2.48", "O5–Al1 1.978 → 2.207", "O2–La1 2.493 → 2.316", "Zr2–O14 2.078 → 2.167", "Hf1–O12 2.112 → 2.023", "Zr1–O12 2.179 → 2.101", "O1–La1 3.398 → 3.466"], "columns": "atom | place at x = 0, in Å from the defect's middle | move to x = 1, in Å | moments at x = 0 and 1, in μB | Bader charges likewise", "nearest_atoms": ["Al1 | -0.08 -1.29 -1.32 | 0.12 0.08 0.10 | 0.01 0.00 | 2.58 2.58", "La1 | 0.08 1.29 1.32 | -0.01 0.03 0.01 | 0.02 0.00 | 2.20 2.19", "O1 | -0.66 0.36 -1.87 | -0.03 -0.02 -0.04 | 0.01 0.00 | -1.50 -1.49", "O2 | 0.98 -0.69 0.11 | 0.01 0.26 0.02 | 0.46 0.00 | -1.17 -1.49", "O3 | -1.10 -2.20 -0.03 | 0.05 0.03 -0.01 | 0.00 0.00 | -1.49 -1.49", "O4 | 1.16 -2.33 -2.32 | -0.01 0.04 0.00 | 0.00 0.00 | -1.50 -1.51", "O5 | -1.40 -2.18 -2.49 | -0.03 -0.04 -0.03 | 0.00 0.00 | -1.45 -1.41", "O6 | 1.38 2.64 2.68 | 0.01 0.02 0.02 | 0.00 0.00 | -1.38 -1.38", "O7 | -1.97 0.43 0.55 | -0.01 0.01 -0.01 | 0.00 0.00 | -1.35 -1.35", "O8 | -0.74 0.44 3.38 | -0.01 0.01 0.01 | 0.00 0.00 | -1.37 -1.37", "O9 | 1.60 2.65 -0.01 | 0.02 0.03 0.01 | 0.00 0.00 | -1.38 -1.38", "O10 | -1.20 2.93 0.01 | -0.01 0.02 -0.01 | 0.00 0.00 | -1.39 -1.40", "O11 | -1.36 2.89 2.66 | -0.02 0.03 0.02 | 0.00 0.00 | -1.38 -1.38", "O12 | 1.59 -2.71 0.24 | 0.02 -0.12 -0.01 | 0.43 0.00 | -1.08 -1.34", "Zr1 | -0.10 -3.51 1.35 | 0.05 -0.01 -0.04 | 0.00 0.00 | 2.74 2.73", "Zr2 | 2.63 -1.21 1.35 | -0.11 -0.03 -0.10 | -0.01 0.00 | 2.73 2.72", "Hf1 | 2.88 -3.50 -1.23 | -0.01 -0.02 0.04 | 0.01 0.00 | 2.77 2.76", "O13 | 3.41 -4.54 0.56 | 0.06 -0.08 -0.01 | 0.03 0.00 | -1.35 -1.36", "O14 | 3.92 -2.20 2.64 | -0.01 0.01 -0.02 | 0.00 0.00 | -1.39 -1.40"]}, "curves_in_HSE06": {"columns": "x | Q in u½Å | the cell's energy in eV above its own minimum, of Al_Hf–La_Zr(-1) | of Al_Hf–La_Zr(-2). Brackets mark a point that the curve leaves out, as one charge's electrons are changing their state there or before it, and a dash one that wasn't obtained.", "points": ["-1.26 | -3.42 | 2.630 | (7.626)", "-0.97 | -2.62 | 1.430 | 5.796", "-0.67 | -1.81 | 0.628 | 4.050", "-0.36 | -0.97 | 0.168 | 2.604", "0.00 | 0.00 | 0.000 | 1.365", "0.25 | 0.68 | 0.071 | 0.751", "0.50 | 1.36 | 0.266 | 0.328", "0.75 | 2.04 | 0.555 | 0.081", "1.00 | 2.71 | (0.894) | 0.000", "1.33 | 3.61 | (1.225) | 0.136", "1.69 | 4.59 | – | 0.598", "2.06 | 5.58 | – | 1.402", "2.44 | 6.62 | – | 2.605"]}, "host_crystal": {"primitive_cell_Å": ["0.0000 5.0511 0.0000", "-0.0077 0.0000 5.0781", "5.2654 0.0000 -0.0080"], "supercell_matrix": [[-2, 1, -1], [1, -2, -1], [-1, -2, 1]], "nearest_image_Å": 12.5, "means_over_directions_in_r²SCAN": {"optical_permittivity": 4.88, "static_permittivity": 23.6, "mean_longitudinal_optical_phonon_meV": 83}, "masses_of_one_band_and_valley_in_HSE06": {"electron": {"density_of_states": 1.8, "harmonic_mean": 1.8}, "hole": {"density_of_states": 2.5, "harmonic_mean": 1.7}}}, "notes_on_the_results": {"notes_with_values_in_HSE06_unless_they_name_another_method": ["Al_Hf–La_Zr(-1) is never the lowest charge (a negative U), by at least 0.26 eV: 0 and -2 are equal at 1.56 eV from the valence band's edge.", "This Al_Hf–La_Zr(-2) lies 0.04 eV above the lowest that was found at that charge. The level between the two charges' lowest states is at 1.30 eV from the valence band's edge."]}, "run_times": ["HSE06 relaxation and search for lower electronic states in our DFT code, 3 runs (144 atoms): 31 to 39 s each on one H100.", "HSE06 in our DFT code: both charges' relaxations, the points of both curves, and the searches for lower electronic states (144 atoms): 219 s on one H100.", "HSE06 relaxation of the perfect supercell, and band edges in the primitive cell, in our DFT code (144 atoms): 24 s on one H200.", "HSE06 electron–phonon couplings with the band edges in our DFT code (144 atoms): 144 s on one H100.", "DD-r²SCAN in our DFT code: both charges' relaxations, the points of both curves, and the searches for lower electronic states (144 atoms): 278 s on one H100.", "DD-r²SCAN relaxation of the perfect supercell, and band edges in the primitive cell, in our DFT code (144 atoms): 24 s on one H200.", "HISS in our DFT code: both charges' relaxations, the points of both curves, and the searches for lower electronic states (144 atoms): 292 s on one H100.", "HISS relaxation of the perfect supercell, and band edges in the primitive cell, in our DFT code (144 atoms): 34 s on one H200.", "r²SCAN in our DFT code: both charges' relaxations, the points of both curves, and the searches for lower electronic states (144 atoms): 1,118 s on 32 vCPUs (AMD EPYC 9755).", "r²SCAN relaxation of the perfect supercell, and band edges in the primitive cell, in our DFT code (144 atoms): 17 s on 32 vCPUs (AMD EPYC)."]}